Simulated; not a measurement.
{"formula": "ZnBeTe2", "space_group": "I-42d", "property": "refractive index and optical absorption", "method": {"name": "r²SCAN with spin–orbit coupling, by independent particles, with the shift that would give HSE06's gap without the coupling, and without excitons, local fields or phonons", "program": "dft", "known_error": "In our tests it missed 15 measured gaps of compounds of Tl, Pb or Bi by 0.4 eV on average, mostly too low, and eight refractive indices were 4% too high."}, "notes": ["Each transition is smeared by 0.1 eV, which limits how well an onset is placed.", "The onsets share the error of HSE06's gap. In our tests on 150 semiconductors to which it gave 1 to 4 eV, HSE06 missed the measured gap by 0.3 eV on average, and was up to about 1 eV too narrow in ionic ones.", "The remaining notes are on the crystal's structure and ground state.", "The gap in r²SCAN+rVV10 is typically 20 to 30% too narrow, by our tests.", "With spin–orbit coupling a gap in r²SCAN+rVV10 is usually too narrow, so it needn't be nearer the real one than the gap without."], "structure": {"cell": {"a": 5.872, "c": 11.636}, "sites": [["Zn", "4a", 0, 0, 0], ["Be", "4b", 0, 0, 0.5], ["Te", "8d", 0.276, 0.25, 0.125]], "relaxed_in": "r²SCAN+rVV10", "starting_structure": "a calculated one from the Alexandria database"}, "values": {"refractive_index_at_long_wavelengths": 2.68, "electronic_permittivity": 7.19, "refractive_index_at_589_nm": 2.88, "refractive_index_at_589_nm_by_polarisation": {"across c": 2.89, "along c": 2.86}, "birefringence_at_long_wavelengths": 0.027, "birefringence_at_589_nm": 0.035, "abbe_number": null, "onset_of_direct_absorption_at_1_per_μm_eV": 3.17, "onset_above_band_gap_eV": 0.67, "onset_of_direct_absorption_at_10_per_μm_eV": 3.56, "direct_absorption_at_589_nm_per_μm": 0, "efficiency_of_an_ideal_solar_cell_0.5_μm_thick_by_direct_absorption_percent": 2.6}, "ground_state": {"method": "r²SCAN+rVV10", "program": "dft", "energy_above_hull_meV_per_atom": 6, "magnetic_order": "none"}, "notes_on_the_results": {"notes": ["Every transition is moved up by 0.38 eV, which without the coupling would make the least direct gap 2.83 eV, as in HSE06. The coupling narrows r²SCAN's least direct gap by 0.28 eV, to 2.17 eV, which the shift makes 2.55 eV. It narrows r²SCAN's band gap by 0.28 eV, and the same change turns the 2.78 eV in HSE06 into 2.50 eV.", "Direct absorption that is under 1 per μm, but can still matter in a thick piece, begins at the least direct gap of 2.55 eV.", "The polarisations' onsets lie close together: their spread, from where one reaches 1 per μm to where all do, is 0.01 eV.", "Up to 10 eV, the mean ε₂, smoothed, has a peak of 18 at 5.4 eV.", "The mean index rises by 0.1715 from 656 to 486 nm, for an Abbe number of 11.0, which doesn't count, since the crystal absorbs at or near those wavelengths.", "Sunlight (AM1.5G) offers 6.2 mA/cm² above the band gap of 2.50 eV, of which a film 500 nm thick on a mirror, with no reflection at its front, absorbs 1.3 by direct transitions. With only the radiative loss of a perfect absorber with that gap, a film's efficiency would be 2.6%.", "Without the coupling, by the same functional and shift, absorption would reach 1 per μm at 3.40 eV, which is 0.62 eV above its band gap of 2.78 eV; the index at 589 nm would be 2.87; the Abbe number would be 11.5; a film's efficiency would be 1.5%."]}, "run_times": {"this_property": ["r²SCAN single point, 2 runs (8 atoms): 6 s (75 k-points) and 9 s (200 k-points) on 4 vCPUs (AMD EPYC).", "r²SCAN single point with band energies, 5 runs (8 atoms, 75 k-points): from 5 s (bands at 6 k-points) to 15 s (bands at 50 k-points) on 4 vCPUs (AMD EPYC), summing to 42 s.", "HSE06 single point with band energies (8 atoms, 75 k-points, bands at 4 k-points): 16 s on 16 vCPUs (AMD EPYC).", "r²SCAN+SOC single point with band energies (8 atoms, 75 k-points, with a search for the band edges over many further k-points): 13 s on 16 vCPUs (AMD EPYC).", "r²SCAN+SOC single point with independent-particle optics (8 atoms, 75 k-points, 9,375-point k-mesh for the optics, 76 empty bands): 14 min on 32 vCPUs (AMD EPYC).", "r²SCAN single point with independent-particle optics (8 atoms, 75 k-points, 9,375-point k-mesh for the optics, 38 empty bands): 2.4 min on 16 vCPUs (AMD EPYC).", "r²SCAN single point with independent-particle optics (8 atoms, 75 k-points, 38 empty bands): 44 s on 4 vCPUs (AMD EPYC).", "Together these used 8.1 vCPU-hours."]}}